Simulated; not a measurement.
{"material": "amorphous SiO₂/largely crystalline HfO₂ with an oxide layer of 75% Gd and 25% B", "family": "dipole layers between amorphous silica and largely crystalline hafnia", "design": {"dopant": "B", "codopant": "Gd", "share": 75}, "added_cations_1e14_per_cm2": {"B": 1.81, "Gd": 5.44}, "method": "Learned potentials made this structure. NEP89 quenched the two films, and PET-MAD relaxed them, and then, with every mass set to 25 u, melted the middle of the stack at 5000 K, held it at 3200 K for 4.5 ps, cooled it to 1400 K in 9 ps and then to 100 K, and relaxed it. r²SCAN in VASP at 420 eV (PAW, Γ point, dipole correction) then relaxed it for up to 12 steps, towards 0.12 eV/Å. Atoms tagged 0 stayed where the potentials put them, and those tagged 2 moved as one body. A threshold shift is the vacuum step of a blank, which is the same stack with a layer of HfO₂, less this stack's. The learned potential is poor for open 4f shells, so it melted Y in place of Gd, and only the DFT relaxation tells the two apart. There Gd is trivalent, with its 4f electrons held in the core, so their levels are left out of the gap. Our DFT code has no PAW file of Eu, Gd or Yb with 4f in the core, so VASP calculated these cells. The undoped ones are our DFT code's.", "check_against_measurements": "This method missed its check: for six elements, differences between mean shifts were 0.32 V off, where 0.25 was allowed and predicting no change gives 0.44. That supports a large change's direction, and not its size. The other quantities are unchecked. No measured shift was compared for B. Measured with Gd alone, in other stacks: about −0.35 V from a cap of unknown dose, though +0.11 V without the gate's silicon overlayer (Caraveo-Frescas et al., Applied Physics Letters, 2012).", "limits": "There is no silicon channel, gate metal or fixed charge, and the layer was put at the interface by hand. The potentials have no explicit long-range electrostatics. PET-MAD's energies favour large dipoles more than r²SCAN's do, so it probably exaggerates differences between layers. The slab's free faces can set its gap. The melt's height is fixed by an assumed volume for each oxide, which the added thickness mostly repeats.", "note": "This is one small glass. Its step scatters from glass to glass by 0.6 to 1.2 V, depending on the layer, so only the mean of many is a prediction. A state's shares are of its weight inside VASP's PAW spheres, and another division would give other shares.", "zero_of_the_shifts": "The blank only adds HfO₂ to HfO₂, which should shift nothing, yet its vacuum step lies 0.26 ± 0.05 V from that of the stack with no layer, for an unknown cause. So the zero of these shifts is unsure by about that much, and those from the blank were mostly more negative than the measured ones.", "threshold_shift_of_all_cells_V": {"mean": -0.361, "standard_error": 0.087, "cells": 128, "mean_from_the_stack_with_no_layer": -0.096}, "r2SCAN": {"vacuum_step_hafnia_less_silica_eV": -0.145, "slab_gap_eV": 3.947, "highest_filled_state_shares": {"O": 0.94, "Si": 0.0, "Hf": 0.06, "B": 0.0, "Gd": 0.0}, "lowest_empty_state_shares": {"O": 0.26, "Si": 0.07, "Hf": 0.24, "B": 0.0, "Gd": 0.43}, "threshold_shift_V": -1.15, "largest_force_left_eV_per_angstrom": 0.142, "dopants": {"B": {"effective_coordination_number": 2.92, "oxygen_bond_angstrom": 1.382, "share_of_its_oxygens_on_Si": 0.0, "share_of_its_oxygens_on_Hf": 0.6}, "Gd": {"effective_coordination_number": 5.19, "oxygen_bond_angstrom": 2.29, "share_of_its_oxygens_on_Si": 0.46, "share_of_its_oxygens_on_Hf": 0.5}}, "Si_O_Si_bridges": 42, "oxygens_on_one_Si": 11, "O_O_bonds": 0}, "structure_from_the_learned_potentials": {"cell_angstrom": [10.5, 10.5, 29.0], "elements": "O O Si O O O O Si O O O Si O O O Si O Si Si O O O O O O O Si O Si Si O O O Si O O Si O Si O Si O O O O Si O O Si O Si O O O O Si O O Si O O Si Si O O Si Si O Si Si O O O O Hf O O O O O O O O O Hf Hf O Hf Hf O O Hf O Hf O O O Hf O Hf Hf O O O O O O Hf Hf O O O Hf Hf O O Hf O Hf O O Hf O O O Hf O O O O Hf Hf O Hf O O O Hf O O O O Hf Hf O B Gd Gd B O O Gd O Gd O Gd O O O O O Gd O O", "tags": "10001001100001100100101100100110101011111001100111110011100001001111001122121112221222121112211211212121222122111212121122221221111222112111212111111111111111111111", "positions_angstrom": [[6.448, 9.026, 9.925], [10.329, 9.98, 5.474], [3.38, 1.358, 6.177], [6.757, 5.049, 8.371], [0.646, 9.298, 10.035], [6.169, 8.656, 5.674], [4.841, 9.188, 7.856], [3.74, 9.605, 12.033], [0.632, 4.66, 12.532], [3.032, 5.545, 5.249], [8.821, 7.913, 5.55], [7.364, 7.682, 6.217], [7.902, 3.769, 6.402], [8.629, 7.567, 10.213], [1.701, 2.252, 12.582], [0.332, 0.782, 6.292], [10.494, 8.426, 7.582], [4.25, 2.062, 9.13], [10.331, 9.633, 8.671], [9.469, 2.91, 8.398], [9.245, 5.043, 10.371], [4.723, 3.605, 8.998], [2.89, 5.93, 12.058], [5.405, 0.916, 9.354], [10.488, 4.592, 6.694], [1.016, 7.548, 5.283], [10.047, 3.808, 9.648], [3.54, 8.05, 5.911], [9.413, 3.357, 6.837], [1.394, 6.066, 12.62], [10.154, 9.232, 12.652], [0.295, 0.471, 7.896], [10.38, 2.758, 10.812], [10.304, 8.426, 5.952], [0.38, 7.002, 11.521], [1.853, 0.997, 5.856], [0.692, 8.787, 11.559], [4.825, 8.86, 12.931], [3.18, 2.133, 11.932], [5.279, 5.533, 13.301], [0.335, 3.072, 12.333], [9.912, 2.078, 5.97], [6.963, 6.157, 5.914], [5.041, 5.526, 10.633], [0.896, 4.588, 9.167], [3.625, 4.202, 6.015], [1.872, 6.428, 7.414], [2.191, 9.008, 12.192], [7.803, 8.533, 9.215], [3.972, 9.526, 10.426], [5.944, 4.462, 9.71], [9.253, 10.047, 15.431], [3.558, 1.579, 7.784], [3.666, 2.724, 5.325], [6.856, 3.732, 10.802], [5.144, 9.804, 9.338], [3.156, 1.942, 10.335], [4.324, 0.111, 5.71], [2.386, 6.914, 5.93], [5.187, 4.408, 6.382], [7.48, 7.823, 7.817], [7.795, 10.066, 16.146], [4.714, 9.126, 6.255], [2.556, 3.998, 7.238], [8.107, 9.69, 17.736], [9.162, 6.424, 11.2], [4.317, 5.124, 12.048], [3.999, 3.505, 12.245], [6.7, 4.818, 6.759], [1.29, 4.928, 7.65], [8.264, 6.34, 12.516], [8.761, 9.818, 9.012], [6.354, 5.685, 23.687], [1.104, 8.439, 21.926], [2.63, 3.01, 17.036], [1.096, 5.711, 21.735], [1.322, 6.828, 14.019], [9.758, 9.737, 20.018], [9.716, 1.643, 19.354], [4.608, 8.441, 21.915], [4.607, 0.466, 21.73], [6.355, 0.435, 23.682], [6.323, 9.657, 20.051], [2.852, 5.686, 23.681], [9.857, 9.559, 22.224], [8.103, 1.722, 23.319], [3.97, 4.262, 17.877], [8.103, 6.971, 23.317], [1.15, 0.395, 19.547], [2.857, 9.718, 20.045], [3.776, 0.72, 12.583], [4.604, 1.724, 23.313], [4.603, 3.189, 21.924], [4.612, 8.59, 19.45], [7.937, 3.629, 15.484], [9.854, 8.124, 23.751], [8.572, 4.067, 18.009], [7.948, 0.368, 19.583], [6.352, 8.126, 23.738], [4.638, 5.295, 19.51], [4.604, 6.976, 23.308], [10.003, 5.385, 15.5], [6.352, 2.876, 23.748], [6.808, 6.436, 15.268], [1.1, 3.186, 21.924], [9.851, 5.682, 23.687], [8.11, 8.436, 21.926], [9.93, 8.528, 18.139], [9.85, 4.306, 22.217], [9.851, 2.874, 23.744], [8.525, 6.792, 17.97], [2.623, 4.438, 15.566], [7.929, 5.563, 19.484], [2.851, 4.307, 22.217], [1.219, 5.032, 17.939], [2.858, 8.125, 23.738], [1.281, 5.945, 16.026], [9.858, 0.433, 23.696], [10.412, 3.311, 18.607], [0.475, 2.822, 16.687], [2.852, 2.875, 23.744], [2.857, 9.558, 22.213], [8.11, 0.46, 21.739], [4.605, 5.711, 21.731], [0.203, 7.401, 19.476], [1.102, 1.722, 23.316], [2.859, 0.434, 23.68], [4.262, 8.892, 17.51], [5.902, 6.934, 19.446], [6.397, 4.392, 20.094], [6.804, 2.966, 17.164], [6.354, 4.307, 22.218], [8.101, 3.182, 21.924], [1.101, 6.973, 23.315], [7.418, 1.171, 16.106], [6.896, 1.77, 18.737], [8.102, 5.71, 21.735], [1.508, 6.012, 19.714], [3.283, 6.953, 19.439], [2.853, 4.504, 20.201], [1.1, 0.464, 21.735], [0.384, 7.732, 16.514], [6.361, 9.558, 22.213], [8.229, 5.529, 16.327], [1.791, 2.206, 18.806], [3.453, 8.432, 16.521], [6.535, 7.585, 13.547], [5.414, 0.978, 14.76], [2.356, 0.255, 15.736], [6.655, 9.399, 15.201], [2.735, 9.367, 15.688], [0.547, 8.985, 14.686], [9.883, 4.713, 20.065], [7.412, 3.668, 12.932], [1.217, 0.549, 15.065], [9.654, 1.86, 15.307], [9.596, 2.708, 13.285], [6.485, 1.923, 13.347], [0.785, 9.995, 17.878], [5.199, 2.918, 15.945], [3.216, 1.193, 16.22], [4.782, 5.245, 15.874], [6.389, 4.991, 17.443], [3.292, 7.094, 16.222]]}, "structure_after_r2SCAN": {"cell_angstrom": [10.5, 10.5, 29.0], "elements": "O O Si O O O O Si O O O Si O O O Si O Si Si O O O O O O O Si O Si Si O O O Si O O Si O Si O Si O O O O Si O O Si O Si O O O O Si O O Si O O Si Si O O Si Si O Si Si O O O O Hf O O O O O O O O O Hf Hf O Hf Hf O O Hf O Hf O O O Hf O Hf Hf O O O O O O Hf Hf O O O Hf Hf O O Hf O Hf O O Hf O O O Hf O O O O Hf Hf O Hf O O O Hf O O O O Hf Hf O B Gd Gd B O O Gd O Gd O Gd O O O O O Gd O O", "tags": "10001001100001100100101100100110101011111001100111110011100001001111001122121112221222121112211211212121222122111212121122221221111222112111212111111111111111111111", "positions_angstrom": [[6.451, 9.005, 9.925], [10.329, 9.98, 5.474], [3.38, 1.358, 6.177], [6.757, 5.049, 8.371], [0.672, 9.259, 9.998], [6.169, 8.656, 5.674], [4.841, 9.188, 7.856], [3.689, 9.531, 11.998], [0.484, 4.528, 12.412], [3.032, 5.545, 5.249], [8.821, 7.913, 5.55], [7.364, 7.682, 6.217], [7.902, 3.769, 6.402], [8.656, 7.512, 10.126], [1.717, 2.22, 12.561], [0.332, 0.782, 6.292], [10.494, 8.426, 7.582], [4.253, 2.057, 9.127], [10.331, 9.633, 8.671], [9.469, 2.91, 8.398], [9.212, 4.971, 10.328], [4.723, 3.605, 8.998], [2.769, 5.704, 11.775], [5.398, 0.9, 9.359], [10.488, 4.592, 6.694], [1.016, 7.548, 5.283], [10.064, 3.771, 9.637], [3.54, 8.05, 5.911], [9.413, 3.357, 6.837], [1.324, 5.884, 12.448], [10.113, 9.088, 12.57], [0.295, 0.471, 7.896], [10.427, 2.64, 10.709], [10.304, 8.426, 5.952], [0.359, 6.898, 11.41], [1.853, 0.997, 5.856], [0.678, 8.687, 11.498], [4.774, 8.88, 12.964], [3.178, 2.075, 11.898], [5.014, 5.558, 13.291], [0.307, 2.923, 12.251], [9.912, 2.078, 5.97], [6.963, 6.157, 5.914], [5.121, 5.479, 10.649], [0.902, 4.582, 9.165], [3.625, 4.202, 6.015], [1.872, 6.428, 7.414], [2.177, 8.869, 12.136], [7.811, 8.528, 9.214], [3.963, 9.467, 10.4], [5.979, 4.413, 9.698], [9.153, 9.633, 15.287], [3.558, 1.579, 7.784], [3.666, 2.724, 5.325], [6.871, 3.583, 10.716], [5.148, 9.786, 9.343], [3.131, 1.921, 10.299], [4.324, 0.111, 5.71], [2.386, 6.914, 5.93], [5.187, 4.408, 6.382], [7.48, 7.823, 7.817], [7.71, 9.705, 16.007], [4.714, 9.126, 6.255], [2.556, 3.998, 7.238], [7.997, 9.285, 17.571], [9.138, 6.366, 11.132], [4.251, 5.042, 11.968], [4.078, 3.402, 12.2], [6.7, 4.818, 6.759], [1.29, 4.928, 7.65], [8.248, 6.328, 12.437], [8.763, 9.818, 9.022], [6.227, 5.29, 23.405], [0.977, 8.044, 21.644], [2.553, 2.682, 16.838], [0.969, 5.316, 21.453], [1.331, 6.568, 13.878], [9.65, 9.338, 19.766], [9.608, 1.224, 19.058], [4.481, 8.046, 21.633], [4.48, 0.071, 21.448], [6.228, 0.04, 23.4], [6.206, 9.279, 19.794], [2.725, 5.291, 23.399], [9.73, 9.164, 21.942], [7.976, 1.327, 23.037], [3.923, 3.905, 17.645], [7.976, 6.576, 23.035], [1.038, -0.025, 19.282], [2.716, 9.326, 19.778], [3.705, 0.641, 12.526], [4.477, 1.329, 23.031], [4.476, 2.794, 21.642], [4.505, 8.22, 19.219], [7.855, 3.262, 15.228], [9.727, 7.729, 23.469], [8.53, 3.619, 17.726], [7.832, -0.006, 19.345], [6.225, 7.731, 23.456], [4.516, 4.946, 19.296], [4.477, 6.581, 23.026], [9.97, 4.971, 15.212], [6.225, 2.481, 23.466], [6.842, 6.085, 15.061], [0.973, 2.792, 21.642], [9.724, 5.287, 23.405], [7.983, 8.041, 21.644], [9.791, 8.093, 17.972], [9.722, 3.911, 21.935], [9.724, 2.479, 23.462], [8.433, 6.365, 17.743], [2.56, 4.072, 15.354], [7.86, 5.083, 19.2], [2.724, 3.912, 21.935], [1.145, 4.638, 17.707], [2.73, 7.73, 23.456], [1.208, 5.547, 15.819], [9.73, 0.038, 23.414], [10.355, 2.888, 18.389], [0.439, 2.476, 16.464], [2.724, 2.48, 23.462], [2.73, 9.163, 21.931], [7.983, 0.065, 21.457], [4.478, 5.316, 21.449], [-0.008, 6.941, 19.311], [0.975, 1.327, 23.034], [2.732, 0.039, 23.398], [4.204, 8.544, 17.286], [5.723, 6.575, 19.148], [6.272, 4.029, 19.83], [6.717, 2.593, 16.919], [6.227, 3.912, 21.936], [7.974, 2.787, 21.642], [0.974, 6.578, 23.033], [7.37, 0.808, 15.93], [6.797, 1.386, 18.486], [7.974, 5.315, 21.453], [1.41, 5.655, 19.468], [3.135, 6.604, 19.205], [2.714, 4.13, 19.926], [0.972, 0.069, 21.453], [0.263, 7.268, 16.379], [6.234, 9.164, 21.931], [8.216, 5.132, 16.085], [1.695, 1.787, 18.568], [3.371, 8.086, 16.322], [6.482, 7.392, 13.438], [5.318, 0.527, 14.531], [2.306, -0.059, 15.551], [6.55, 9.042, 15.097], [2.673, 9.049, 15.499], [0.496, 8.637, 14.621], [9.758, 4.262, 19.807], [7.393, 3.223, 12.867], [1.163, 0.24, 14.881], [9.613, 1.466, 15.13], [9.578, 2.415, 13.134], [6.538, 1.41, 13.129], [0.655, 9.552, 17.626], [5.168, 2.58, 15.639], [3.164, 0.875, 16.035], [4.742, 4.943, 15.667], [6.391, 4.604, 17.207], [3.169, 6.753, 16.043]]}, "run_times": ["melt and quench of 2 cells with the learned potential PET-MAD, 64 runs (164 atoms): 2,567 to 9,556 s each on 4 vCPUs (AMD EPYC, Intel Xeon).", "r²SCAN relaxation in VASP, 128 runs (164 atoms): 756 to 5,720 s each on 16 vCPUs (AMD EPYC, Intel Xeon).", "HSE06 single point in VASP, 4 runs (164 atoms): 1,456 to 2,248 s each on 16 vCPUs (AMD EPYC, Intel Xeon)."]}